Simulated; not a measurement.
{"formula": "MgZnSe2", "space_group": "P-4m2", "property": "a dopant's or impurity's charge states, levels and formation energy", "of": {"defect": "interstitial Mn"}, "series": ["Guests between the atoms in MgZnSe2 (P-4m2)", "Mn between the atoms in different crystals"], "results": {"r²SCAN+rVV10": {"method": {"name": "r²SCAN+rVV10 supercell at one k-point, searched from several starting structures in PBEsol, with more supplied afterwards, corrected for its size, and set against HSE06's band edges, with the energies of the states that are stable or nearly so from a larger supercell of 96 atoms", "program": "VASP 6.6.1 for the supercells and the alignment of the band edges, and our DFT code for the host's permittivities, gap in HSE06 and competing phases, with our own scripts for the search, the relaxations and the size correction", "known_error": "As it's run here, against 10 measured levels of interstitials (all in Si or Ge), this method was 0.08 eV off on average, or 7% of the gap (18% at worst), where guessing mid-gap is 27% off. Any that it didn't find in the gap (2) count as at its edge. That passed our mark. The tests of the method as it's run here weren't blind: the calculation, and our rules for which values count, were refined after results on those cases had been seen, though nothing was fitted to them. Formation energies were checked only for 8 interstitial 3d metals in Si, and were 0.43 eV (16%) from measured ones on average, and mostly too low.", "formation_energies": "They are VASP's, all lowered by 0.05 eV, which is our DFT code's difference from it on single points at a charge of +2, each with its own elements. That is because VASP's PAW files here are lighter."}, "values": {"host_band_gap_in_HSE06_eV": 2.94, "stable_charges": [2, 1, 0], "transition_levels": [{"charges": "+2/+1", "above_valence_band_eV": 1.93, "below_conduction_band_eV": 1.01}, {"charges": "+1/0", "above_valence_band_eV": 2.4, "below_conduction_band_eV": 0.54}], "formation_energy_with_fermi_level_at_valence_band_top_eV": {"+2": -1.78, "+1": 0.15, "0": 2.56, "-1": 6.11}, "formation_energy_with_fermi_level_in_mid_gap_eV": 1.16, "growth_for_these_energies": {"favours_the_defect": "most", "chemical_potentials_from_elements_at_0_K_eV": {"Mn": -0.38}, "in_equilibrium_with": ["the phases into which the crystal would decompose, in its place", "solid MnZn₃ from the Materials Project", "solid ZnSe from the Materials Project", "solid MnSe from the Materials Project"]}, "unpaired_electrons": {"+2": 5, "+1": 4, "0": 5}, "capture_of_a_carrier": {"charge_before": 1, "captures": "hole", "zero_phonon_line_eV": 1.93, "relaxation_energy_eV": 0.95, "mean_phonon_energy_meV": 21, "huang_rhys_factor": 45.7, "classical_barrier_to_nonradiative_capture_eV": 0.25, "emission_peak_if_radiative_eV": 0.98, "emission_width_at_300_K_eV": 0.53}}, "bader_charges": {"method": "Bader's partition of r²SCAN+rVV10's density in our DFT code, on VASP's structures and spins, in units of e. They are usually much smaller than formal charges.", "by_the_cell's_charge": {"+2": {"guest": 1.07, "nearest_neighbours": [{"element": "Se", "count": 4, "mean_charge": -1.21, "in_the_perfect_crystal": -1.25}]}, "+1": {"guest": 0.85, "nearest_neighbours": [{"element": "Zn", "count": 1, "mean_charge": 0.59, "in_the_perfect_crystal": 0.85}, {"element": "Se", "count": 4, "mean_charge": -1.25, "in_the_perfect_crystal": -1.25}]}, "0": {"guest": 1.06, "nearest_neighbours": [{"element": "Zn", "count": 1, "mean_charge": -0.09, "in_the_perfect_crystal": 0.85}, {"element": "Se", "count": 4, "mean_charge": -1.3, "in_the_perfect_crystal": -1.25}]}}}, "second_code": {"method": "Our DFT code repeated the stable states in r²SCAN+rVV10 as single points on VASP's structures and spins, with its own PAW files and its own energies of the elements. It then searched each for a lower electronic state, with the spin free and the atoms held. The structures, the band edges, any change in a larger supercell and any hydrogen-like estimate are taken from the first calculation, so those aren't checked.", "levels_above_valence_band": {"(+2/+1)": {"VASP_eV": 1.93, "dft_eV": 1.94, "difference_as_percent_of_the_gap": 0.5}, "(+1/0)": {"VASP_eV": 2.4, "dft_eV": 2.44, "difference_as_percent_of_the_gap": 1.2}}, "formation_energy_from_the_elements_in_mid_gap": {"VASP_eV": 0.83, "dft_eV": 0.78, "difference_as_percent": -5.9}, "search_by_charge": {"+2": "It found no state more than 0.05 eV lower.", "+1": "It found no state more than 0.05 eV lower.", "0": "It found no state more than 0.05 eV lower."}}}, "HSE06": {"method": {"name": "HSE06 supercell at one k-point, with the atoms relaxed from where r²SCAN+rVV10 left them after a search in PBEsol, and also from where the other hybrid did, and from the structures that were supplied afterwards, and corrected for its size, with r²SCAN+rVV10's changes of energy in a larger supercell of 96 atoms", "program": "Our DFT code, after the semilocal runs in VASP 6.6.1, with our own scripts for the search, the relaxations and the size correction", "known_error": "As it's run here, against 9 measured levels of interstitials (all in Si or Ge), this method was 0.13 eV off on average, or 12% of the gap (28% at worst), where guessing mid-gap is 26% off. Any that it didn't find in the gap (2) count as at its edge. That missed our pass mark, since it lacked over a fifth of the levels. It gave no value for 1 more. The tests of the method as it's run here weren't blind: the calculation, and our rules for which values count, were refined after results on those cases had been seen, though nothing was fitted to them."}, "values": {"host_band_gap_eV": 2.94, "stable_charges": [2, 1, 0], "transition_levels": [{"charges": "+2/+1", "above_valence_band_eV": 2.15, "below_conduction_band_eV": 0.79}, {"charges": "+1/0", "above_valence_band_eV": 2.44, "below_conduction_band_eV": 0.51}], "capture_of_a_carrier": {"charge_before": 1, "captures": "hole", "zero_phonon_line_eV": 2.15, "relaxation_energy_eV": 0.99, "mean_phonon_energy_meV": 21, "huang_rhys_factor": 47.6, "classical_barrier_to_nonradiative_capture_eV": 0.34, "emission_peak_if_radiative_eV": 1.16, "emission_width_at_300_K_eV": 0.55}}}, "DD-RSH-CAM": {"method": {"name": "DD-RSH-CAM supercell at one k-point, with the atoms relaxed from where r²SCAN+rVV10 left them after a search in PBEsol, and also from where the other hybrid did, and from the structures that were supplied afterwards, and corrected for its size, with r²SCAN+rVV10's changes of energy in a larger supercell of 96 atoms", "program": "Our DFT code, after the semilocal runs in VASP 6.6.1, with our own scripts for the search, the relaxations and the size correction", "known_error": "As it's run here, against 9 measured levels of interstitials (all in Si or Ge), this method was 0.23 eV off on average, or 20% of the gap (54% at worst), and mostly too high, where guessing mid-gap is 26% off. Any that it didn't find in the gap (2) count as at its edge. That missed our pass mark, since it lacked over a fifth of the levels. It gave no value for 1 more. The tests of the method as it's run here weren't blind: the calculation, and our rules for which values count, were refined after results on those cases had been seen, though nothing was fitted to them."}, "values": {"host_band_gap_eV": 3.75, "stable_charges": [2, 0], "transition_levels": [{"charges": "+2/0", "above_valence_band_eV": 2.85, "below_conduction_band_eV": 0.9}]}}}, "agreement": "The functionals r²SCAN+rVV10, HSE06 and DD-RSH-CAM agree that this defect can turn positive (a donor level), but not on its charges: in r²SCAN+rVV10 and HSE06 it is stable at a charge of +2, +1 and 0; in DD-RSH-CAM at +2 and 0. A level counts here however deep it is, and needn't dope the crystal. Of the levels that can be compared, (+2/+1) differs most: r²SCAN+rVV10 and HSE06 put it 66% and 73% of the way up their gaps, and differ by 7% of the gap. These results aren't independent: they share the structures that were supplied, the hybrids otherwise start from r²SCAN+rVV10's structures and spins, or from each other's, and try no other charge, and r²SCAN+rVV10 takes HSE06's band edges.", "formation_energy_from_the_elements_in_mid_gap": {"about": "The guest comes from its element at 0 K, and any atom that it replaces returns to its own, so no compound limits their chemical potentials. The Fermi level is in the middle of HSE06's gap, and each method has its own lowest charge there. The elements have r²SCAN's structures and magnetic orders in each method, but for weak moments and moves worth under 0.05 eV, and any change that r²SCAN found in a larger supercell is added in each. Unless it's noted otherwise, the r²SCAN and rev-vdW-DF2 values are VASP's, shifted by our DFT code's difference from it on single points in r²SCAN. The HSE06 value comes from the same code and supercells as its levels, with no dispersion forces. The rev-vdW-DF2 value comes from single points in VASP on r²SCAN's structures and spins, at each charge within 0.5 eV of the lowest in r²SCAN. HSE06's and rev-vdW-DF2's formation energies haven't been checked against measurements. HSE06's value rests on elemental Mn, and a hybrid is poorly suited to a magnetic metal.", "r²SCAN+rVV10": {"program": "VASP, shifted towards our DFT code", "charge": 2, "energy_eV": 0.78}, "HSE06": {"program": "our DFT code", "charge": 2, "energy_eV": 0.16, "by_charge_with_fermi_level_at_valence_band_top_eV": {"+2": -2.78, "+1": -0.63, "0": 1.81}}, "rev-vdW-DF2": {"program": "VASP, shifted towards our DFT code", "charge": 2, "energy_eV": 1.48}, "agreement": {"on_the_sign": "they agree", "spread_eV": 1.32, "spread_as_percent_of_the_mean_size": 164}}, "explaining_quantities": {"about": "These are for the first supercell, and the charges that came out stable, except those whose energy is only an estimate. Each functional relaxes from the last one's structure, and stops once it's predicted to gain under 8 meV more (16 in r²SCAN, after its first step), so distances may be a few hundredths of an Å off its own minimum, or still the last one's. One k-point can split bonds that should be equal, by as much as 6% for a soft centre in a narrow gap, and so a splitting of that size doesn't show a real distortion. A guest's move off its site may be false too. Orbitals are Kohn–Sham ones at the supercell's one k-point, which misses the band edges, and count from that functional's own valence-band top with no correction for the cell's charge, so they aren't transition levels. The nearest atoms needn't all be bonded.", "host_band_edges_on_r²SCAN+rVV10's_structure_with_the_mean_potentials_aligned": {"r²SCAN+rVV10": {"valence_band_top_eV": 0.0, "conduction_band_bottom_eV": 2.42}, "HSE06": {"valence_band_top_eV": -0.35, "conduction_band_bottom_eV": 2.6}}, "host_static_permittivity_in_r²SCAN_principal_values": [7.8, 8.1, 8.1], "r²SCAN+rVV10": {"moments_and_shares": "within VASP's atomic spheres", "by_charge": {"+2": {"nearest_atoms_Å": {"Se": [2.48, 2.49, 2.49, 2.49], "Zn": [3.04, 3.04, 3.05, 3.06]}, "largest_move_of_a_host_atom_Å": 0.21, "the_cell's_moment_μB": 5, "moment_on_the_guest_μB": 4.25, "highest_filled_orbital": {"eV": -0.32, "percent_on_the_guest": 3}, "lowest_empty_orbital": {"eV": 2.45, "percent_on_the_guest": 86}}, "+1": {"nearest_atoms_Å": {"Se": [2.44, 2.44, 2.7, 2.71], "Zn": [2.45]}, "largest_move_of_a_host_atom_Å": 0.4, "the_cell's_moment_μB": 4, "moment_on_the_guest_μB": 3.87, "highest_filled_orbital": {"eV": 1.57, "percent_on_the_guest": 50}, "lowest_empty_orbital": {"eV": 3.0, "percent_on_the_guest": 78}}, "0": {"no_atom_moved_in_this_functional": true, "nearest_atoms_Å": {"Zn": [2.5], "Se": [2.53, 2.59, 2.59, 2.65]}, "largest_move_of_a_host_atom_Å": 2.51, "the_cell's_moment_μB": 5, "moment_on_the_guest_μB": 4.26, "highest_filled_orbital": {"eV": 1.82, "percent_on_the_guest": 10}, "lowest_empty_orbital": {"eV": 3.14, "percent_on_the_guest": 50}}}}, "HSE06": {"moments_and_shares": "Hirshfeld's and Voronoi's, in our DFT code", "by_charge": {"+2": {"no_atom_moved_in_this_functional": true, "nearest_atoms_Å": {"Se": [2.49, 2.49, 2.49, 2.49], "Zn": [3.04, 3.04, 3.05, 3.06]}, "largest_move_of_a_host_atom_Å": 0.21, "the_cell's_moment_μB": 5, "moment_on_the_guest_μB": 4.39, "highest_filled_orbital": {"eV": -0.35, "percent_on_the_guest": 0}, "lowest_empty_orbital": {"eV": 3.46, "percent_on_the_guest": 49}}, "+1": {"nearest_atoms_Å": {"Se": [2.43, 2.43, 2.71, 2.71], "Zn": [2.48]}, "largest_move_of_a_host_atom_Å": 0.39, "the_cell's_moment_μB": 4, "moment_on_the_guest_μB": 4.0, "highest_filled_orbital": {"eV": 1.75, "percent_on_the_guest": 38}, "lowest_empty_orbital": {"eV": 3.84, "percent_on_the_guest": 4}}, "0": {"nearest_atoms_Å": {"Se": [2.52, 2.59, 2.6, 2.66], "Zn": [2.54]}, "largest_move_of_a_host_atom_Å": 2.52, "the_cell's_moment_μB": 5, "moment_on_the_guest_μB": 4.46, "highest_filled_orbital": {"eV": 2.08, "percent_on_the_guest": 4}, "lowest_empty_orbital": {"eV": 3.88, "percent_on_the_guest": 16}}}}, "DD-RSH-CAM": {"moments_and_shares": "Hirshfeld's and Voronoi's, in our DFT code", "by_charge": {"+2": {"nearest_atoms_Å": {"Se": [2.5, 2.5, 2.5, 2.5], "Zn": [3.06, 3.07, 3.08, 3.08], "Mg": [3.12, 3.12]}, "largest_move_of_a_host_atom_Å": 0.22, "the_cell's_moment_μB": 5, "moment_on_the_guest_μB": 4.57, "highest_filled_orbital": {"eV": -0.37, "percent_on_the_guest": 0}, "lowest_empty_orbital": {"eV": 4.52, "percent_on_the_guest": 5}}, "0": {"nearest_atoms_Å": {"Se": [2.54, 2.62, 2.63, 2.7], "Zn": [2.59]}, "largest_move_of_a_host_atom_Å": 2.54, "the_cell's_moment_μB": 5, "moment_on_the_guest_μB": 4.67, "highest_filled_orbital": {"eV": 2.36, "percent_on_the_guest": 2}, "lowest_empty_orbital": {"eV": 4.8, "percent_on_the_guest": 4}}}}}, "structure": {"host": {"relaxed_in": "r²SCAN+rVV10", "relaxed_by": "our DFT code", "cell": {"a": 4.081, "c": 5.816}, "sites": [["Mg", "1a", 0, 0, 0], ["Zn", "1c", 0.5, 0.5, 0.5], ["Se", "2g", 0, 0.5, 0.2628]], "starting_structure": "an ordered model of a disordered alloy, made by putting other elements into a structure from the Materials Project or the Crystallography Open Database and relaxing it with the learned potential PET-OMat"}, "defect_in_r²SCAN+rVV10": {"supercell_vectors_Å": [[-4.081, -8.161, -5.816], [4.081, -8.161, 5.816], [-8.161, 4.081, 5.816]], "the_16_nearest_atoms_from_the_guest_by_charge_Å": {"+2": [["Se", -2.05, 0.0, 1.41], ["Se", -0.01, 2.04, -1.41], ["Se", 2.05, 0.0, 1.41], ["Se", 0.0, -2.04, -1.42], ["Zn", 2.15, -2.15, 0.0], ["Zn", 2.15, 2.16, -0.01], ["Zn", -2.16, -2.16, 0.0], ["Zn", -2.16, 2.16, 0.0], ["Mg", 0.0, 0.01, 3.11], ["Mg", -0.02, 0.0, -3.12], ["Se", 2.01, -4.12, 1.38], ["Se", -2.04, 4.1, 1.4], ["Se", -4.1, 2.03, -1.41], ["Se", 4.11, -2.02, -1.38], ["Se", -4.11, -2.03, -1.39], ["Se", 2.02, 4.12, 1.38]], "+1": [["Se", 0.66, -1.69, -1.62], ["Se", -1.71, 0.68, 1.61], ["Zn", -1.75, -1.71, 0.04], ["Se", 2.31, 0.36, 1.36], ["Se", 0.3, 2.33, -1.37], ["Zn", 2.58, -1.75, -0.03], ["Zn", -1.79, 2.62, 0.07], ["Mg", 0.37, 0.51, 3.11], ["Mg", 0.42, 0.38, -3.12], ["Zn", 2.4, 2.46, -0.02], ["Se", -1.69, -3.68, 1.45], ["Se", -3.74, -1.64, -1.35], ["Se", 2.39, -3.72, 1.38], ["Se", -3.72, 2.47, -1.38], ["Mg", 0.37, -3.64, 2.92], ["Mg", -3.7, 0.4, -2.86]], "0": [["Zn", -0.04, 2.15, -1.27], ["Se", -0.01, -2.08, 1.44], ["Se", 2.2, -0.04, -1.36], ["Se", -2.22, 0.0, -1.35], ["Se", -0.01, 2.17, 1.51], ["Mg", -2.07, -2.02, -2.84], ["Zn", 0.0, -4.06, 0.02], ["Mg", 2.0, 2.0, -2.94], ["Mg", 2.04, -2.04, -2.89], ["Mg", 2.04, -2.04, 2.93], ["Mg", -2.05, -2.05, 2.95], ["Mg", -2.07, 2.03, -2.96], ["Zn", 4.16, -0.02, 0.07], ["Mg", 2.06, 2.07, 2.97], ["Mg", -2.1, 2.07, 2.95], ["Zn", -4.19, -0.04, 0.05]]}}}, "notes": {"on all the methods": ["Charges from +5 to −3 were calculated, in a supercell of 48 atoms whose images lie 10.8 Å apart. There, at one mean-value k-point, away from Γ, VASP relaxed 191 defect structures with PBEsol, and then, with r²SCAN+rVV10, the best at each charge that the defect held. A relaxation stops, often at its first step in the second functional, once it is predicted to gain under 4 meV more in the first or 8 meV in the second (16 after its first step), and that gain is counted. One that runs out of steps may have up to 50 meV left. The size correction (after Kumagai and Oba) uses a static permittivity of 7.8 to 8.1 by axis. Of the structures in PBEsol, 96 began from random places, at charges of +2, +1, 0 and −1, and four of these came to no usable end. An earlier best structure at each such charge was also relaxed further in PBEsol, towards a tolerance of 0.2 meV. Where PBEsol left other forms near the best there, the lowest few were relaxed in r²SCAN+rVV10 too. Last, twelve in PBEsol began from the best structure of a nearby charge. That stage, with its finds carried to nearby charges, lowered the first supercell's own state by 0.23 eV at +1 and 0.38 eV at −1. After all that, one more structure was supplied, since other runs of ours suggested a lower state or a further stable charge. At 0 there was one that we had reached by relaxations, at this charge or others, from a starting structure with the guest in a host atom's place and that atom beside it. That one was relaxed in r²SCAN+rVV10 in the first supercell and, if it was sound there, in the larger one, which decides. That lowered r²SCAN+rVV10's own state by 0.53 eV at 0. Each form that we had reached so was also tried in PBEsol at any nearby charge where it seemed promising, and only the best were supplied.", "But for what was supplied, only its likeliest places and some random ones were calculated, so a lower one may have been missed.", "A guest that takes a host atom's site, and leaves that atom between the others, can count as this defect too, but the search often misses such forms. The values aren't compared with those of the two as separate defects, which may cost less.", "At a charge of 0 it has in effect taken one Zn's site in the first supercell, so the atom without a site is the host's.", "Only the nearest neighbours are listed, so longer bonds may be left out.", "Every value leaves out spin–orbit coupling, which in r²SCAN+rVV10 narrows the host's gap by 0.12 eV (5%).", "The host was relaxed with its symmetry kept. On a coarser k-mesh that both codes took, VASP's gap with the supercell's PAW files differs from our DFT code's in HSE06 by −0.015 eV (−0.5%), and in DD-RSH-CAM by −0.023 eV (−0.6%).", "DD-RSH-CAM's share of exact exchange comes from the electronic permittivity in r²SCAN, and wasn't made self-consistent. Fitted to the screening in the random-phase approximation on r²SCAN's bands, its inverse range is 1.19 Å⁻¹.", "The search can still miss a lower structure. In 91 settled defects of a random sample, twelve further random starting structures at each charge that they held lowered the least energy at some Fermi level by over 0.1 eV in 11, in r²SCAN's first supercell. The median of those falls was 0.4 eV (17% of the gap), and the largest 1.9 eV. Counting unstable charges too, 27 of 424 states fell by over 0.1 eV. This record's search had one more round than was tested there, and how often that still misses a structure wasn't measured.", "At a charge of +1 and −1, the search's last stage replaced its earlier state, for a gain of under 0.5 eV. That earlier state could still be the lower in a larger supercell or a hybrid.", "To scale any error here, 0.1 eV is 3.4% of this crystal's gap in HSE06. The tests and other runs of ours that the methods' notes cite mostly used earlier builds of the programs."], "on r²SCAN+rVV10": ["Aligned by the mean electrostatic potential, HSE06's valence-band top lies 0.35 eV below r²SCAN+rVV10's, and its conduction-band bottom 0.18 eV above r²SCAN+rVV10's, whose gap is 2.42 eV with the supercell's settings. Unless it is said below, a deep level stays put while those edges move, so its depth changes by that edge's shift.", "With r²SCAN+rVV10, VASP also relaxed the states that are stable or nearly so in a larger supercell, of 96 atoms whose images lie 14.2 Å apart, and corrected them likewise. That changed their energies by −0.05 eV at +2, −0.01 eV at +1, +0.01 eV at 0 and −0.05 eV at −1. The results include those changes, while the structures and the relaxation that follows a capture are the first cell's. Any other charge takes the change of the nearest one that was repeated. Counting from the valence-band top, the first cell alone gave (+2/+1) at 1.89 eV; (+1/0) at 2.38 eV.", "At a charge of +2, with five unpaired electrons and 94% of the atoms' spin on one Mn, it has 4 Se at 2.49 Å. At a charge of +1, with four unpaired electrons and 94% of the atoms' spin on one Mn, it has 4 Se at 2.44 to 2.71 Å and 1 Zn at 2.45 Å. At a charge of 0, with five unpaired electrons and 95% of the atoms' spin on one Mn, it has 1 Zn at 2.50 Å and 4 Se at 2.53 to 2.65 Å, and one Zn atom has moved 2.5 Å away from it.", "These energies put the crystal 29 meV per atom above its competing phases of other formulas, which is within the functional's error, so it is taken as level with them, which narrows the chemical potentials' range or fixes them. From its element at 0 K, whatever else that would form, it costs 0.38 eV less.", "At a charge of +1 the defect can capture a hole from the valence-band top, which frees 1.93 eV. The atoms then move, by 7.1 amu^½ Å in mass-weighted distance, and give 0.95 eV to phonons, so the emission peaks at 0.98 eV. Of that relaxation, 0.12 eV is the correction for the cell's size, mostly for the ions' polarisation beyond it. The motion and its forces are only those within the cell. By the forces that set off that motion, the phonons' mean energy is 21 meV, and so the Huang–Rhys factor is 46. That makes the band 0.33 eV wide at half its height in the cold, and 0.53 eV at 300 K. The two states' parabolas cross 0.25 eV up, which is the classical barrier to capture without light. Any error in HSE06's gap passes into these energies. Stiff modes rule the phonons' mean energy, so the Huang–Rhys factor is a lower bound. This isn't the light of a transition within Mn's own d or f shells, which wasn't calculated. In our tests of an earlier version of this method in GaN, emission peaks were 0.15 to 0.9 eV too low, or 4 to 26% of its gap.", "Where Mn has a partly filled d or f shell, its levels are less sure, since r²SCAN misplaces such a shell.", "These numbers aren't settled, and are only for information. With the Fermi level at the valence-band top, the formation energy came out at −0.14 eV at a charge of +4 and −0.70 eV at +3.", "With the Fermi level at the valence-band top, the formation energy is 10.22 eV at a charge of −2 and 14.58 eV at −3. By these runs those charges are never stable, and in a larger cell the defect may not keep them.", "With the Fermi level less than 0.89 eV above the valence-band top its energy is below zero, so it would form until it had pushed the Fermi level back.", "HSE06 often makes so wide a gap too narrow, by a few tenths of an eV or, in the widest, by over 2 eV, so levels may lie further from one edge or both than is given, and one just inside the true gap may be missed. The edges' error also passes into the formation energies of charged states, and of those with a shallow or localised carrier.", "The chemical potentials rest on energies at 0 K in r²SCAN+rVV10, by our DFT code, of the elements, the host and any competing phases, each relaxed within its symmetry and searched for lower magnetic states in small cells. Those phases were picked from lists of known and predicted crystals by earlier calculations and learned potentials' estimates, so one may have been missed. Unmeasured cells that seem to be only the host with a little of the guest weren't counted."], "on HSE06": ["Our DFT code then relaxed the perfect cell and ten of the defect's structures in HSE06, on the same lattice but without dispersion forces. The perfect cell's atoms moved by up to 0.01 Å, which gained 0.00 eV, and the defect's structures were given the same moves beforehand. The valence-band top and the gap of 2.94 eV are HSE06's by our DFT code for the crystal's own cell, whose atoms were relaxed likewise, but on a k-mesh and with its symmetry kept. That hardly changed the gap.", "At each structure's end our DFT code searched for a lower electronic state, with the net spin free. The atoms were held in that search, so it can miss a state that is lower only once they have moved. For the states that count it found none more than 0.03 eV lower.", "At a charge of −1 the defect was also relaxed from the structure and spin that it has in DD-RSH-CAM, which gave no clearly lower state that it holds tightly. Last, this hybrid relaxed the defect straight from each supplied structure. At 0 that gave the state that counts, whose gain on relaxing is from there.", "With r²SCAN+rVV10, VASP also relaxed the states that are stable or nearly so in a larger supercell, of 96 atoms whose images lie 14.2 Å apart, and corrected them likewise. That changed their energies by −0.05 eV at +2, −0.01 eV at +1, +0.01 eV at 0 and −0.05 eV at −1. HSE06 wasn't run in that cell, and its energies at those charges are given the same changes. Any other charge takes the change of the nearest one that was repeated.", "As the Fermi level rises through the gap, the defect's charge goes from +2 to +1, then 0. (+2/+1) lies 2.15 eV above the valence-band top and 0.79 eV below the conduction-band bottom. (+1/0) lies 2.44 eV above the valence-band top and 0.51 eV below the conduction-band bottom. No negative state was found to be stable in the gap.", "Counting from the valence-band top, the study from r²SCAN+rVV10's energies, in the same gap, has (+2/+1) at 1.93 eV; (+1/0) at 2.41 eV.", "At a charge of +2, with five unpaired electrons and 88% of the atoms' spin on one Mn, it has 4 Se at 2.49 Å. At a charge of +1, with four unpaired electrons and 90% of the atoms' spin on one Mn, it has 4 Se at 2.43 to 2.71 Å and 1 Zn at 2.48 Å. At a charge of 0, with five unpaired electrons and 89% of the atoms' spin on one Mn, it has 4 Se at 2.52 to 2.66 Å and 1 Zn at 2.54 Å, and one Zn atom has moved 2.5 Å away from it.", "In HSE06 some of the charge is in a band at a charge of +4, so that state is left out.", "The defect's own relaxation in HSE06 gained 0.01 eV at +3, 0.00 eV at +2, 0.01 eV at +1, 0.01 eV at 0, 0.02 eV at −1, 0.05 eV at −2 and 0.04 eV at −3.", "At a charge of +1 the defect can capture a hole from the valence-band top, which frees 2.15 eV. The atoms then move, by 7.1 amu^½ Å in mass-weighted distance, and give 0.99 eV to phonons, so the emission peaks at 1.16 eV. Of that relaxation, 0.11 eV is the correction for the cell's size, mostly for the ions' polarisation beyond it. The motion and its forces are only those within the cell. By the forces that set off that motion, the phonons' mean energy is 21 meV, and so the Huang–Rhys factor is 48. That makes the band 0.34 eV wide at half its height in the cold, and 0.55 eV at 300 K. The two states' parabolas cross 0.34 eV up, which is the classical barrier to capture without light. Any error in HSE06's gap passes into these energies. Stiff modes rule the phonons' mean energy, so the Huang–Rhys factor is a lower bound. This isn't the light of a transition within Mn's own d or f shells, which wasn't calculated. This hybrid's light, as it's calculated here, wasn't checked against measurement.", "Where Mn has a partly filled d or f shell, its levels are less sure, since its starting structures and spins come mostly from semilocal functionals, and a hybrid too can misplace such a shell.", "HSE06 often makes so wide a gap too narrow, by a few tenths of an eV or, in the widest, by over 2 eV, so levels may lie further from one edge or both than is given, and one just inside the true gap may be missed."], "on DD-RSH-CAM": ["Our DFT code then relaxed the perfect cell and ten of the defect's structures in DD-RSH-CAM, on the same lattice but without dispersion forces. The perfect cell's atoms moved by up to 0.02 Å, which gained 0.04 eV, and the defect's structures were given the same moves beforehand. The valence-band top and the gap of 3.75 eV are DD-RSH-CAM's by our DFT code for the crystal's own cell, whose atoms were relaxed likewise, but on a k-mesh and with its symmetry kept. That widened the gap by 0.01 eV. DD-RSH-CAM's share of exact exchange falls from 100% at short range to 19% at long range, which is the inverse of the crystal's electronic permittivity, and is half way between at 0.4 Å.", "At each structure's end our DFT code searched for a lower electronic state, with the net spin free. The atoms were held in that search, so it can miss a state that is lower only once they have moved. For the states that count it found none more than 0.03 eV lower.", "At a charge of −1 the defect was also relaxed from the structure and spin that it has in HSE06, which gave no clearly lower state that it holds tightly. Last, this hybrid relaxed the defect straight from each supplied structure. At 0 that gave the state that counts, whose gain on relaxing is from there.", "With r²SCAN+rVV10, VASP also relaxed the states that are stable or nearly so in a larger supercell, of 96 atoms whose images lie 14.2 Å apart, and corrected them likewise. That changed their energies by −0.05 eV at +2, −0.01 eV at +1, +0.01 eV at 0 and −0.05 eV at −1. DD-RSH-CAM wasn't run in that cell, and its energies at those charges are given the same changes. Any other charge takes the change of the nearest one that was repeated.", "As the Fermi level rises through the gap, the defect's charge goes from +2 to 0. (+2/0) lies 2.85 eV above the valence-band top and 0.90 eV below the conduction-band bottom. It takes more than one electron at once (negative U), and there the charge +1 lies 0.16 eV higher. No negative state was found to be stable in the gap.", "Counting from the valence-band top, the study from r²SCAN+rVV10's energies, in HSE06's gap of 2.9 eV, has (+2/+1) at 1.93 eV; (+1/0) at 2.41 eV. That puts (+2/+1) 1.01 eV and (+1/0) 0.54 eV below HSE06's conduction-band bottom.", "At a charge of +2, with five unpaired electrons and 91% of the atoms' spin on one Mn, it has 4 Se at 2.50 Å. At a charge of 0, with five unpaired electrons and 93% of the atoms' spin on one Mn, it has 4 Se at 2.54 to 2.70 Å and 1 Zn at 2.59 Å, and one Zn atom has moved 2.5 Å away from it.", "In DD-RSH-CAM some of the charge is in a band at a charge of +4 and +3, so those are left out.", "The defect's own relaxation in DD-RSH-CAM gained 0.01 eV at +2, 0.07 eV at +1, 0.04 eV at 0, 0.21 eV at −1, 0.17 eV at −2 and 0.16 eV at −3.", "The following capture's numbers are only for information, and aren't settled, since one of its two states isn't counted as stable. At a charge of 0 the defect can capture a hole from the valence-band top, which frees 2.69 eV. The atoms then rearrange, by 26.4 amu^½ Å in mass-weighted distance, and give 0.28 eV to phonons, so the emission peaks at 2.41 eV. Of that relaxation, 0.09 eV is the correction for the cell's size, mostly for the ions' polarisation beyond it. The motion and its forces are only those within the cell. An atom moves by 1.5 Å or more, even to the nearest copy of the final structure. Any error in DD-RSH-CAM's gap passes into these energies. So this capture's relaxation may include a step from one well to another, which one pair of parabolas doesn't describe, and no phonon energy, Huang–Rhys factor, barrier or width is given. This capture is at the level (+1/0), 2.69 eV above the valence-band top and 1.06 eV below the conduction-band bottom. That isn't among the levels above, since the state at a charge of +1 misses being stable by 0.16 eV where it comes nearest. In that state, with four unpaired electrons and 88% of the atoms' spin on one Mn, it has 4 Se at 2.48 to 2.71 Å and 1 Zn at 2.55 Å. The guest has a host atom's site at a charge of 0 but not at +1, so the zero-phonon line and any relaxation energy include that rearrangement, which a capture may not bring about.", "Where Mn has a partly filled d or f shell, its levels are less sure, since its starting structures and spins come mostly from semilocal functionals, and a hybrid too can misplace such a shell."]}, "run_times": ["HSE06 single point, with a search for lower states, in our DFT code, 2 runs (48 to 49 atoms): 156 to 202 s each on 8 vCPUs (AMD EPYC).", "HSE06 relaxation, with a search for lower states, in our DFT code, 11 runs (48 to 49 atoms): 118 to 900 s each on 8 vCPUs (AMD EPYC).", "HSE06 band edges of the host in our DFT code, 2 runs (4 atoms): 14 to 16 s each on 16 vCPUs (Intel Xeon).", "HSE06 relaxation of the host's own cell in our DFT code (4 atoms): 27 s on 8 vCPUs (Intel Xeon).", "DD-RSH-CAM single point, with a search for lower states, in our DFT code (48 atoms): 290 s on 8 vCPUs (AMD EPYC).", "DD-RSH-CAM relaxation, with a search for lower states, in our DFT code, 11 runs (48 to 49 atoms): 184 to 2,096 s each on 8 vCPUs (AMD EPYC).", "DD-RSH-CAM band edges of the host in our DFT code, 2 runs (4 atoms): 7 to 30 s each on 16 vCPUs (AMD EPYC, Intel Xeon).", "DD-RSH-CAM relaxation of the host's own cell in our DFT code (4 atoms): 16 s on 8 vCPUs (Intel Xeon).", "HSE06 relaxation, with a search for lower states, in our DFT code (49 atoms): 19 s on one H100.", "DD-RSH-CAM relaxation, with a search for lower states, in our DFT code, 2 runs (49 atoms): 28 to 29 s each on one H100.", "DD-RSH-CAM single point, with a search for lower states, in our DFT code (49 atoms): 27 s on one H100.", "HSE06 single point of a reference in our DFT code (29 atoms): 716 s on 8 vCPUs (AMD EPYC).", "r²SCAN+rVV10 single point, with a search for lower states, in our DFT code, 4 runs (48 to 49 atoms): 64 to 318 s each on 8 vCPUs (AMD EPYC, Intel Xeon).", "r²SCAN+rVV10 single point of a reference in our DFT code (29 atoms): 79 s on 8 vCPUs (AMD EPYC)."]}